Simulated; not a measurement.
{"formula": "Sc4Ni2PdIn", "space_group": "R-3m", "property": "electric field gradients and quadrupole couplings", "method": {"name": "r²SCAN", "program": "our DFT code", "known_error": "In our tests on 74 crystals, 83 quadrupole couplings of various elements lay typically 10% from the measured ones, and within 25% four times in five, though small ones can be far off."}, "notes": ["The gradients are for atoms at rest. Vzz is the tensor's principal value of largest size. A coupling is the size of eQVzz/h, for the isotope's tabulated quadrupole moment Q (Stone, IAEA, INDC(NDS)-0833, 2021). A site's number counts its element's sites in the structure's order.", "Spin–orbit coupling is left out, which can move the gradients at and beside In. In our tests it moved some heavy elements' by next to nothing, and Bi's in Bi₂Se₃ by over half.", "The gradient at Pd is what is left of large parts that cancel. In our repeats of gradients over 0.3 × 10²¹ V/m² that passed our other checks, our DFT code's and VASP's sizes differed by over a quarter at 3 of 36 sites of Pd and 12 of 55 of Pt.", "The gradient at Ni is less sure than the known error says. In our repeats of gradients over 0.3 × 10²¹ V/m² that passed our other checks, our DFT code's and VASP's sizes differed by over a quarter at 17 of 48 sites of Ni and 12 of 44 of Ir, against 4% of all others."], "caution": "Some of these results are doubtful; see the notes after them.", "structure": {"cell": {"a": 4.658, "c": 22.881}, "sites": [["Sc", "6c", 0, 0, 0.1184], ["Sc", "6c", 0, 0, 0.3701], ["Ni", "6c", 0, 0, 0.2434], ["Pd", "3a", 0, 0, 0], ["In", "3b", 0, 0, 0.5]], "relaxed_in": "r²SCAN", "starting_structure": "a calculated one from the Alexandria database"}, "values": {"sites": {"Sc1": {"Vzz_1e21_V_per_m2": -0.15, "asymmetry": 0.0, "isotope": "45Sc", "quadrupole_coupling_size_MHz": 0.787, "highest_NQR_line_MHz": 0.169}, "Sc2": {"Vzz_1e21_V_per_m2": -0.07, "asymmetry": 0.0, "isotope": "45Sc", "quadrupole_coupling_size_MHz": 0.371, "highest_NQR_line_MHz": 0.079}, "Ni": {"Vzz_1e21_V_per_m2": 0.24, "asymmetry": 0.0, "isotope": "61Ni", "quadrupole_coupling_size_MHz": 0.942, "highest_NQR_line_MHz": 0.471}, "Pd": {"Vzz_1e21_V_per_m2": 2.09, "asymmetry": 0.0, "isotope": "105Pd", "quadrupole_coupling_size_MHz": 33.3, "highest_NQR_line_MHz": 9.99}, "In": {"Vzz_1e21_V_per_m2": -3.27, "asymmetry": 0.0, "Vzz_axis": "along c (towards a neighbouring Sc)", "isotope": "115In", "quadrupole_coupling_size_MHz": 61.1, "highest_NQR_line_MHz": 10.2}}}, "ground_state": {"method": "r²SCAN", "program": "our DFT code", "energy_above_hull_meV_per_atom": 75, "magnetic_order": "none"}, "notes_on_the_results": {"notes": ["By Löwdin's projections, In's p orbital along the axis of Vzz holds 1.05 electrons, and the two across it 1.01 each on average. These counts move charge from anions to cations, so they compare only between sites with like neighbours, and to about 0.03 electron. In our tests an imbalance of under 0.2 electron followed the gradient poorly.", "At Sc1, Sc2, Ni and Pd, a coarser mesh of k-points may change the gradient by up to a quarter, or by 0.04 × 10²¹ V/m² where it is small."]}, "run_times": {"this_property": ["Our DFT code, r²SCAN single point with electric field gradients (8 atoms, 2,916 k-points): 16 s on 16 vCPUs (AMD EPYC).", "Our DFT code, r²SCAN single point with electric field gradients (8 atoms, 1,372 k-points): 29 s on 4 vCPUs (AMD EPYC).", "Our DFT code, r²SCAN single point (8 atoms, 784 k-points): 31 s on 4 vCPUs (Intel Xeon).", "Together these used 8.3 vCPU-minutes."]}}